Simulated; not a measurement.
{"formula": "Bi2Mo3O12", "space_group": "C2/c", "property": "relaxed structure and formation energy", "method": {"name": "r²SCAN", "program": "dft", "known_error": "On oxides and halides in our tests, it missed measured formation enthalpies by 0.07 eV per atom and volumes by 1% on average. Its competing phases and elements may have used any of our builds. Put on one zero, their energies agreed within 0.13 meV per atom in nine of ten, but about one magnetic run in fifty ended in another state."}, "notes": ["A learned potential took the relaxation's first steps, and DFT finished it. No distortion of lower symmetry was looked for, except any that an order of spins or orbitals brings, so the crystal may be unstable against one.", "The values with spin–orbit coupling rest on a further run, with no atom moved. All the others leave it out. In our tests on four compounds of Pb, formation energies lay 0.12 eV per atom below measured enthalpies on average without the coupling, and 0.03 below with it.", "The hull is built from a list of measured and predicted phases of these elements, in the same method. Most of those were relaxed by a learned potential and then loosely by DFT, which in a few left the potential's cell as it was.", "In our tests the cohesive energies of 22 transition metals missed by 0.4 eV per atom on average, and a compound carries its elements' errors in proportion.", "Without spin–orbit coupling, which lowers free atoms of Tl, Pb, Bi and Po, the cohesive energy is too high.", "A label such as Mo1 counts that element's sites, in the structure's order.", "The formation energy is relative to rhombohedral Bi, bcc Mo and O₂ molecules.", "With spin–orbit coupling a gap in r²SCAN is usually too narrow, so it needn't be nearer the real one than the gap without."], "caution": "Some of these results are doubtful; see the notes after them.", "structure": {"cell": {"a": 7.685, "b": 11.733, "c": 11.493, "beta": 108.81}, "sites": [["Bi", "8f", 0.1665, 0.1153, 0.093], ["Mo", "4e", 0, 0.8757, 0.25], ["Mo", "8f", 0.1449, 0.393, 0.5524], ["O", "8f", 0.0579, 0.4614, 0.9211], ["O", "8f", 0.0573, 0.2902, 0.4428], ["O", "8f", 0.1166, 0.2038, 0.8848], ["O", "8f", 0.1375, 0.0455, 0.4619], ["O", "8f", 0.1709, 0.0386, 0.7218], ["O", "8f", 0.2305, 0.3208, 0.6929]], "relaxed_in": "r²SCAN", "before_relaxation": {"source": "a guess, made by putting other elements into another crystal's structure, and relaxing or resizing it with learned potentials", "space_group": "C2/c", "cell": {"a": 7.663, "b": 11.704, "c": 11.475, "beta": 109.04}, "sites": [["Bi", "8f", 0.1669, 0.1164, 0.0935], ["Mo", "4e", 0, 0.8748, 0.25], ["Mo", "8f", 0.1459, 0.3914, 0.5544], ["O", "8f", 0.0529, 0.4617, 0.9177], ["O", "8f", 0.055, 0.2889, 0.4434], ["O", "8f", 0.1182, 0.2051, 0.8853], ["O", "8f", 0.1384, 0.0456, 0.461], ["O", "8f", 0.1705, 0.0395, 0.7211], ["O", "8f", 0.2351, 0.318, 0.6948]]}}, "values": {"formation_energy_eV_per_atom": -1.911, "energy_above_hull_meV_per_atom": 0, "cohesive_energy_eV_per_atom": 5.18, "band_gap_eV": 2.96, "gap_is_direct": false, "least_direct_gap_eV": 3.0, "density_g_per_cm3": 6.08, "volume_Å3_per_atom": 14.43, "magnetic_order": "none", "formation_energy_with_spin_orbit_eV_per_atom": -1.845, "band_gap_with_spin_orbit_eV": 2.7, "least_direct_gap_with_spin_orbit_eV": 2.73, "dimensions_of_bonding": 3, "is_polar": false, "nearest_neighbours_Å": {"Mo–O": 1.72, "Bi–O": 2.33}, "neighbours": {"Bi": "8 O at 2.33 to 2.66 Å [distorted BiO₈ triangular dodecahedron]", "Mo1": "4 O (2 at 1.76 and 2 at 1.78 Å) [MoO₄ tetrahedron, angles 105 to 117°]", "Mo2": "5 O (4 at 1.72 to 1.88 and 1 at 2.23 Å)", "O1": "2 Mo at 1.86 and 2.23 Å and 1 Bi at 2.35 Å", "O2 and O6": "1 Mo at 1.72 to 1.75 Å and 1 Bi at 2.45 to 2.62 Å (Mo–O–Bi 133 to 138°)", "O3 and O4": "1 Mo at 1.78 to 1.88 Å and 2 Bi at 2.36 to 2.66 Å", "O5": "1 Mo at 1.76 Å and 1 Bi at 2.33 Å (Mo–O–Bi 134°)"}, "shortest_distances_of_other_pairs_Å": {"Mo–Mo": 3.31, "Bi–Mo": 3.64, "Bi–Bi": 3.86}, "lowest_mixture_of_other_formulas": [{"formula": "Bi2Mo2O9", "space_group": "P2_1/c", "share_of_atoms": 0.765, "formation_energy_eV_per_atom": -1.857, "structure_is_from": "the Materials Project"}, {"formula": "MoO3", "space_group": "P2_1/c", "share_of_atoms": 0.235, "formation_energy_eV_per_atom": -2.069, "structure_is_from": "the Materials Project"}], "energy_above_that_mixture_meV_per_atom": -4}, "measured": ["Measured on Bi2Mo3O12 (P21/c): band gap 2.88 eV.", "Measured on Bi2Mo3O12 (monoclinic, P21/c): density 5.95 g/cm³ (298 K).", "Measured on Bi2Mo3O12 (α, monoclinic, P21/c): density 6.14 g/cm³ (pycnometry).", "Measured on Bi2(MoO4)3 (tetragonal): density 6.07 g/cm³ (298 K).", "Measured on Bi2Mo3O12 (P21/c): volume 13.99 Å³/atom (diffraction)."], "notes_on_the_results": {"notes": ["Through its 8 O, Bi shares edges with 2 Bi and 1 Mo, and corners with 7 Mo. Through its 4 O, Mo1 shares corners with 6 Bi. Through its 5 O, Mo2 shares edges with 1 Bi and 1 Mo, and corners with 4 Bi.", "The MoO₃ in the mixture lies 28 meV per atom below a measured form, which is in space group Pnma (COD 9014987).", "Another structure of this formula, one from the Materials Project in space group P2_1/c, lies 1 meV per atom above the crystal, which counts as a tie, and its volume is about 2% smaller.", "The relaxed crystal is itself among the listed phases, one built by analogy with a form of Sm₂Mo₃O₁₂.", "No moments survive from a start with parallel spins.", "The band gap is indirect, from Γ to a point near k = (0, 0.59, 0). The least direct gap lies at Γ. Here k is in the reciprocal axes of the conventional cell.", "Its band edges weren't searched for again with spin–orbit coupling, so its gap with that may be too wide.", "Without spin–orbit coupling, a wide gap in r²SCAN of an oxide of Bi is typically within about 10% of the measured edge of absorption."]}, "run_times": {"relaxation_and_ground_state": ["The learned potential PET-MAD, first guess at the structure, which DFT may not use (34 atoms): 25 s on 4 vCPUs (AMD EPYC).", "r²SCAN single point (34 atoms, 24 k-points, spin-polarised): 12 s on 16 vCPUs (AMD EPYC).", "r²SCAN single point (34 atoms, 12 k-points): 19 s on 4 vCPUs (AMD EPYC).", "r²SCAN relaxation, 3 runs (34 atoms): from 18 s (18 k-points, 7 steps) to 25 s (24 k-points, 8 steps) on 16 vCPUs (AMD EPYC), summing to 62 s.", "r²SCAN single point with band energies, 3 runs (34 atoms, 18 k-points): from 10 s (bands at 14 k-points) to 24 s (bands at 77 k-points) on 16 vCPUs (AMD EPYC), summing to 44 s.", "r²SCAN+SOC single point with band energies (34 atoms, 12 k-points, bands at 13 k-points): 26 s on 16 vCPUs (AMD EPYC).", "Together these used 41 vCPU-minutes."]}}